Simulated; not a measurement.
{"material": "amorphous Hf₉₀Lu₁₀ oxynitride with 50% N", "nominal_atomic_percent": {"Hf": 35.16, "Lu": 3.91, "N": 30.47, "O": 30.47}, "how_its_cells_were_made": "The learned potential PET-MAD-S 1.6 cooled 6 melts of about 98 atoms (starting temperature 4300 to 4500 K) at 95 to 300 K/ps, with its pressure corrected to DFT's, to 45% of their starting temperature, and then to 300 K in a few ps. VASP, in r²SCAN+rVV10 without spin, then relaxed each glass's atoms and volume at 0 K. Springs kept the hot anions from pairing. So fast a quench leaves more disorder than a real glass has, and the composition may really crystallise or unmix.", "cell": "Number 5 of 6. One cell's values scatter about the glass's.", "atoms_in_the_cell": {"Hf": 34, "Lu": 3, "N": 29, "O": 29}, "structure": {"method": "A learned potential's quench, last relaxed in r²SCAN+rVV10 by our DFT code.", "cubic_cell_side_angstrom": 10.628, "positions_angstrom": {"Hf": [[7.52, 5.61, 0.08], [0.07, 0.18, 2.06], [2.85, 2.35, 0.25], [7.97, 4.41, 7.49], [5.11, 7.96, 3.8], [7.03, 9.85, 0.26], [1.53, 5.22, 0.75], [6.02, 7.74, 8.66], [9.78, 8.04, 0.19], [7.55, 0.22, 6.69], [3.93, 10.54, 2.03], [0.33, 0.5, 8.83], [4.61, 4.55, 5.83], [4.05, 5.17, 8.87], [1.53, 8.25, 3.18], [10.55, 4.44, 9.13], [4.58, 0.42, 5.65], [7.73, 10.49, 3.32], [6.05, 1.99, 1.11], [7.42, 6.54, 5.3], [4.46, 7.19, 0.81], [2.47, 2.71, 7.69], [8.96, 8.37, 7.86], [3.0, 7.74, 6.18], [10.46, 6.2, 6.02], [1.58, 7.72, 9.02], [2.24, 2.23, 3.47], [8.94, 7.8, 3.06], [5.68, 2.42, 7.93], [9.07, 2.38, 0.13], [7.11, 2.72, 4.73], [0.14, 10.12, 5.48], [4.01, 10.44, 9.11], [5.37, 4.53, 2.58]], "Lu": [[9.2, 4.56, 2.57], [2.39, 5.28, 3.69], [10.31, 2.64, 5.62]], "N": [[7.26, 4.06, 1.42], [5.81, 4.56, 7.57], [9.16, 6.15, 4.33], [7.26, 8.31, 4.09], [7.12, 8.89, 7.26], [5.15, 8.88, 10.14], [8.55, 9.28, 1.56], [10.23, 4.37, 7.05], [4.38, 0.91, 0.24], [2.01, 4.05, 9.6], [10.31, 3.94, 0.75], [2.31, 1.15, 9.12], [5.35, 0.37, 7.71], [6.1, 10.56, 2.03], [4.16, 6.48, 4.82], [8.36, 4.32, 9.4], [0.01, 9.02, 9.2], [0.21, 6.37, 10.01], [4.2, 2.44, 6.4], [7.55, 2.41, 6.85], [2.07, 0.96, 1.76], [7.94, 7.86, 9.75], [10.35, 9.25, 3.63], [8.49, 6.42, 7.01], [6.4, 0.58, 4.94], [7.31, 1.18, 10.29], [6.49, 4.72, 4.74], [5.62, 6.07, 10.05], [3.6, 8.54, 2.43]], "O": [[3.01, 4.68, 7.11], [6.02, 2.52, 3.08], [1.05, 1.33, 6.78], [2.91, 6.64, 10.19], [5.83, 6.65, 2.26], [1.5, 6.85, 4.84], [3.73, 0.87, 3.83], [4.35, 6.95, 7.69], [8.91, 0.48, 5.07], [10.21, 8.3, 6.22], [1.99, 9.29, 5.09], [10.32, 0.71, 0.14], [2.82, 9.1, 8.05], [4.22, 3.07, 9.13], [4.53, 3.37, 1.1], [0.63, 1.13, 4.04], [0.97, 6.42, 2.37], [0.79, 8.91, 1.33], [4.51, 9.02, 5.46], [8.89, 3.2, 4.18], [1.22, 3.72, 4.61], [3.54, 5.64, 1.84], [8.88, 1.26, 2.25], [8.85, 6.48, 1.48], [9.48, 10.49, 7.41], [10.13, 2.35, 8.98], [2.02, 3.6, 1.98], [3.9, 3.78, 3.96], [1.44, 6.82, 7.34]]}}, "density": {"method": "The volume that VASP's r²SCAN+rVV10 gave after the learned potential's quench.", "known_error": "It was 4% from the measured density (root mean square) in 45 oxide glasses and dense films.", "g_per_cm3": 10.3}, "thermal_conductivity": {"method": "Calculated by the harmonic theory of Allen and Feldman, in r²SCAN+rVV10 without spin, by our plane-wave PAW DFT code. That relaxed the cell's atoms again at its volume, to 0.003 eV/Å, and found its force constants by perturbation theory, at 500 eV and Γ. They were interpolated to 4×4×4 wavevectors, with the long-ranged forces of the Born charges. A mode's diffusivity sums its couplings to the others by the heat flux, and we gave that sum's delta function a Gaussian's standard deviation of 1.2 meV, which is four spacings of the lower half of the modes. The modes have Bose–Einstein statistics, and the structure is frozen at every temperature. Anharmonicity, the long free paths of sound waves, any electrons' heat and a film's interfaces are left out.", "known_error": "It usually reads low, and it failed its check on films. For about 55 bulk oxide glasses at room temperature, it gave a median 0.8 of the measured value, and 0.65 to 1.1 for eight in ten. About a quarter of those were measured as diffusivities, which we multiplied by our own heat capacities. For 19 oxide and nitride films the median was 0.8 too, but that range was 0.5 to 1.6, and it predicted the changes between one laboratory's films no better than assuming none. In–Zn and In–Ga–Zn oxides read 0.45 to 0.75, and no oxide of Hf or Zr could be checked. Other temperatures are nearly unchecked, and the cold values can be much lower still, as Si₃N₄'s was at 100 K.", "at_300_k_w_per_m_k": 0.852, "along_x_y_and_z_at_300_k_w_per_m_k": [0.824, 0.886, 0.847], "by_temperature_w_per_m_k": {"100 K": 0.429, "150 K": 0.58, "200 K": 0.699, "250 K": 0.788, "300 K": 0.852, "400 K": 0.933, "500 K": 0.978, "600 K": 1.01}}, "dielectric_response": {"method": "Perturbation theory in r²SCAN+rVV10 by our DFT code, on a shifted 2×2×2 mesh, with the ions' part from the harmonic modes at Γ. One soft mode can dominate that part in a cell.", "known_error": "These weren't themselves checked against measurements. In 356 oxide cells both constants were a median 2% above those of a method in VASP, whose static constant erred by about 25% against measured oxides. That one was 1.6 to 1.8 times too high for five of nine films with much La or Zr, and only 0.4 to 0.6 of the four highest measured constants, those of Nb₂O₅, SrTa₂O₆, LaLuO₃ and a bismuth borate.", "electronic_dielectric_constant": 6.29, "static_dielectric_constant": 26.7, "mean_born_charges_e": {"Hf": 4.89, "Lu": 3.85, "N": -3.36, "O": -2.77}}, "notes_on_the_results": {"remarks": ["1 of the 6 melts showed Bragg peaks at first, and ended amorphous only when cooled again, faster."]}, "run_times": ["r²SCAN+rVV10 relaxation, perturbation theory with a field and Allen–Feldman sums in our DFT code (95 atoms): 887 s on 16 vCPUs (AMD EPYC)."]}